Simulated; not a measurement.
{"material": "amorphous SiO₂/largely crystalline HfO₂ with an oxide layer of 75% Lu and 25% Ho", "family": "dipole layers between amorphous silica and largely crystalline hafnia", "design": {"dopant": "Ho", "codopant": "Lu", "share": 75}, "added_cations_1e14_per_cm2": {"Ho": 1.81, "Lu": 5.44}, "method": "Learned potentials made this structure. NEP89 quenched the two films, and PET-MAD relaxed them, and then, with every mass set to 25 u, melted the middle of the stack at 5000 K, held it at 3200 K for 4.5 ps, cooled it to 1400 K in 9 ps and then to 100 K, and relaxed it. r²SCAN in our DFT code at 500 eV (PAW, Γ point, dipole correction) then relaxed it for up to 12 steps, towards 0.12 eV/Å. Atoms tagged 0 stayed where the potentials put them, and those tagged 2 moved as one body. The undoped stacks' and crystalline oxides' values were calculated beforehand in our DFT code, with the same PAW files. A threshold shift is the vacuum step of a blank, which is the same stack with a layer of HfO₂, less this stack's. The learned potential is poor for open 4f shells, so it melted Y in place of Ho, and only the DFT relaxation tells the two apart. There Ho is trivalent, with its 4f electrons held in the core, so their levels are left out of the gap.", "check_against_measurements": "This method missed its check: for six elements, differences between mean shifts were 0.32 V off, where 0.25 was allowed and predicting no change gives 0.44. That supports a large change's direction, and not its size. The other quantities are unchecked. No measured shift was compared for Ho. No measured shift was compared for Lu.", "limits": "There is no silicon channel, gate metal or fixed charge, and the layer was put at the interface by hand. The potentials have no explicit long-range electrostatics. PET-MAD's energies favour large dipoles more than r²SCAN's do, so it probably exaggerates differences between layers. The slab's free faces can set its gap. The melt's height is fixed by an assumed volume for each oxide, which the added thickness mostly repeats.", "note": "This is one small glass. Its step scatters from glass to glass by 0.6 to 1.2 V, depending on the layer, so only the mean of many is a prediction. A state's shares are as our DFT code divides it among the atoms, and another division would give other shares.", "caution": "Some of these results are doubtful; see the notes after them.", "zero_of_the_shifts": "The blank only adds HfO₂ to HfO₂, which should shift nothing, yet its vacuum step lies 0.26 ± 0.05 V from that of the stack with no layer, for an unknown cause. So the zero of these shifts is unsure by about that much, and those from the blank were mostly more negative than the measured ones. This layer's mean shift is negative from the blank and positive from the stack with no layer, so the calculation doesn't show which way it moves a threshold.", "threshold_shift_of_all_cells_V": {"mean": -0.136, "standard_error": 0.077, "cells": 128, "mean_from_the_stack_with_no_layer": 0.129}, "r2SCAN": {"vacuum_step_hafnia_less_silica_eV": -1.9, "slab_gap_eV": 4.089, "highest_filled_state_shares": {"Si": 0.02, "O": 0.92, "Hf": 0.0, "Lu": 0.05, "Ho": 0.01}, "lowest_empty_state_shares": {"Si": 0.0, "O": 0.41, "Hf": 0.58, "Lu": 0.0, "Ho": 0.01}, "threshold_shift_V": 0.66, "largest_force_left_eV_per_angstrom": 0.106, "dopants": {"Ho": {"effective_coordination_number": 4.72, "oxygen_bond_angstrom": 2.241, "share_of_its_oxygens_on_Si": 0.55, "share_of_its_oxygens_on_Hf": 0.55}, "Lu": {"effective_coordination_number": 5.19, "oxygen_bond_angstrom": 2.215, "share_of_its_oxygens_on_Si": 0.64, "share_of_its_oxygens_on_Hf": 0.39}}, "Si_O_Si_bridges": 39, "oxygens_on_one_Si": 18, "O_O_bonds": 0}, "structure_from_the_learned_potentials": {"cell_angstrom": [10.5, 10.5, 29.0], "elements": "Si Si O O O O Si Si O Si Si Si O O Si O O O O O Si Si Si O Si Si O O Si Si O Si O O O O O Si Si O O O O O O O O O O O Si O Si O O O Si O O O Si O O O O O O O O Si Si O O O O O Hf Hf Hf O O O Hf O O O O O Hf O Hf O Hf O O O O Hf O O Hf O Hf Hf Hf O O Hf Hf O Hf O O O O O Hf O O O O O Hf Hf Hf O Hf O Hf O O O O O O Hf O O O O O Hf O Hf O O O O O Lu Lu O O O Lu O O Lu Lu Ho O Lu O Ho", "tags": "11101110100010000010101010011111000100001110011001001010010111100110010111211111121212222121212112221222111211222212111221212112221111222222112111111111111111111111", "positions_angstrom": [[3.597, 1.469, 16.196], [8.185, 0.994, 9.128], [3.266, 3.65, 11.2], [2.651, 1.291, 7.142], [1.064, 4.23, 18.145], [8.951, 8.932, 12.292], [2.748, 9.354, 12.489], [8.625, 1.405, 6.033], [1.9, 0.816, 10.451], [2.862, 2.906, 7.073], [1.826, 6.92, 8.425], [10.411, 3.842, 5.983], [3.794, 9.775, 11.287], [6.499, 3.457, 7.306], [7.624, 4.631, 7.35], [4.256, 3.054, 6.151], [7.015, 5.874, 6.526], [8.949, 10.359, 5.61], [3.858, 0.01, 15.636], [7.37, 8.236, 5.484], [6.819, 7.616, 15.678], [3.783, 0.12, 7.18], [4.051, 3.256, 9.881], [3.461, 9.398, 6.149], [8.576, 7.64, 11.304], [7.291, 8.768, 8.691], [8.755, 1.414, 7.676], [1.298, 8.368, 9.082], [9.052, 8.732, 13.981], [7.062, 3.856, 9.934], [10.227, 7.714, 14.322], [10.374, 3.137, 13.554], [2.096, 7.242, 5.279], [6.136, 8.044, 7.801], [7.091, 1.838, 5.547], [0.001, 2.067, 12.358], [9.135, 4.276, 6.896], [0.604, 6.722, 5.767], [6.324, 7.329, 6.337], [3.176, 3.6, 8.531], [1.996, 2.039, 16.346], [7.624, 8.0, 14.314], [7.504, 2.33, 9.716], [7.843, 4.937, 8.914], [9.776, 2.42, 5.401], [7.566, 8.042, 10.118], [1.837, 6.234, 9.929], [1.421, 3.504, 6.566], [3.222, 7.095, 7.602], [5.285, 7.104, 15.538], [3.409, 7.758, 6.124], [8.639, 8.682, 7.731], [7.834, 4.948, 12.756], [4.869, 7.239, 5.615], [7.476, 6.206, 16.372], [10.0, 7.893, 5.502], [8.78, 8.806, 6.083], [9.442, 10.177, 14.59], [7.026, 10.352, 8.938], [7.41, 4.09, 11.489], [1.027, 7.582, 10.491], [7.988, 6.452, 12.2], [4.317, 1.621, 9.966], [5.224, 0.85, 6.955], [3.758, 9.966, 8.641], [9.998, 7.163, 10.716], [5.469, 4.021, 9.773], [0.204, 5.249, 5.146], [0.657, 6.54, 7.384], [3.396, 0.265, 10.03], [5.748, 2.313, 6.434], [9.321, 0.409, 10.069], [2.299, 6.363, 16.339], [6.181, 4.438, 18.147], [7.96, 2.53, 23.849], [8.992, 2.494, 19.77], [7.568, 6.065, 18.534], [4.901, 4.334, 19.732], [4.853, 7.931, 19.731], [9.29, 4.344, 13.313], [3.524, 7.903, 18.073], [2.71, 6.035, 23.842], [10.066, 7.77, 19.771], [10.402, 2.533, 23.791], [1.122, 0.798, 18.359], [7.962, 6.029, 23.844], [2.704, 9.534, 23.846], [10.356, 7.786, 21.835], [9.107, 7.782, 23.421], [0.98, 2.574, 20.186], [6.52, 9.53, 22.321], [3.527, 4.304, 18.023], [9.108, 0.779, 23.423], [3.799, 6.108, 19.902], [7.633, 4.277, 22.032], [6.348, 7.741, 18.471], [8.963, 9.554, 19.839], [3.854, 0.781, 23.421], [5.106, 0.78, 21.837], [7.635, 0.778, 22.035], [2.11, 9.429, 18.444], [5.106, 7.779, 21.834], [3.854, 7.783, 23.418], [3.856, 4.282, 23.423], [10.084, 0.777, 19.703], [6.224, 9.599, 20.158], [6.276, 2.622, 20.06], [1.27, 6.035, 22.315], [7.506, 9.519, 18.321], [6.302, 5.93, 20.22], [6.52, 6.029, 22.32], [7.634, 7.781, 22.033], [5.106, 4.28, 21.838], [10.357, 0.781, 21.836], [0.972, 9.477, 20.162], [10.403, 6.034, 23.788], [2.298, 2.586, 18.6], [3.722, 2.58, 20.032], [3.719, 9.759, 19.713], [2.384, 7.785, 22.027], [2.385, 0.784, 22.03], [1.412, 9.359, 16.484], [6.519, 2.527, 22.321], [7.522, 2.554, 18.272], [1.268, 9.535, 22.316], [7.193, 2.989, 16.333], [4.982, 0.882, 19.682], [10.398, 9.535, 23.791], [1.271, 2.533, 22.318], [2.709, 2.534, 23.847], [10.018, 2.613, 15.066], [8.998, 6.016, 19.994], [1.048, 5.93, 20.146], [6.95, 4.781, 14.095], [5.145, 9.53, 23.789], [9.107, 4.278, 23.419], [5.151, 2.53, 23.795], [5.153, 6.034, 23.794], [7.955, 9.53, 23.854], [2.385, 4.283, 22.032], [8.946, 7.716, 18.017], [10.141, 4.281, 19.68], [10.357, 4.279, 21.833], [2.394, 6.057, 18.462], [8.78, 4.343, 18.048], [3.843, 1.333, 17.859], [1.415, 3.687, 13.649], [9.001, 0.748, 17.784], [1.018, 7.665, 18.375], [3.538, 8.374, 15.599], [0.047, 0.663, 16.125], [3.289, 8.35, 13.567], [7.032, 9.02, 16.466], [2.001, 0.195, 13.04], [2.237, 2.235, 12.225], [1.436, 8.593, 11.694], [10.427, 5.339, 15.894], [0.073, 0.058, 11.595], [0.215, 7.362, 16.281], [5.594, 4.461, 15.925], [4.228, 2.821, 15.512], [8.654, 4.372, 15.624], [6.434, 0.784, 18.25], [1.708, 4.265, 15.773]]}, "structure_after_r2SCAN": {"cell_angstrom": [10.5, 10.5, 29.0], "elements": "Si Si O O O O Si Si O Si Si Si O O Si O O O O O Si Si Si O Si Si O O Si Si O Si O O O O O Si Si O O O O O O O O O O O Si O Si O O O Si O O O Si O O O O O O O O Si Si O O O O O Hf Hf Hf O O O Hf O O O O O Hf O Hf O Hf O O O O Hf O O Hf O Hf Hf Hf O O Hf Hf O Hf O O O O O Hf O O O O O Hf Hf Hf O Hf O Hf O O O O O O Hf O O O O O Hf O Hf O O O O O Lu Lu O O O Lu O O Lu Lu Ho O Lu O Ho", "tags": "11101110100010000010101010011111000100001110011001001010010111100110010111211111121212222121212112221222111211222212111221212112221111222222112111111111111111111111", "positions_angstrom": [[3.706, 1.722, 16.147], [8.173, 1.008, 9.128], [3.296, 3.686, 11.189], [2.651, 1.291, 7.142], [1.205, 4.502, 18.089], [8.996, 9.048, 12.249], [2.779, 9.389, 12.474], [8.625, 1.405, 6.033], [1.931, 0.86, 10.446], [2.862, 2.906, 7.073], [1.826, 6.92, 8.425], [10.411, 3.842, 5.983], [3.823, 9.816, 11.278], [6.499, 3.457, 7.306], [7.624, 4.631, 7.35], [4.256, 3.054, 6.151], [7.015, 5.874, 6.526], [8.949, 10.359, 5.61], [3.934, 0.265, 15.566], [7.37, 8.236, 5.484], [6.905, 7.846, 15.657], [3.783, 0.12, 7.18], [4.07, 3.276, 9.866], [3.461, 9.398, 6.149], [8.604, 7.734, 11.3], [7.291, 8.768, 8.691], [8.755, 1.414, 7.676], [1.316, 8.388, 9.061], [9.06, 8.942, 13.94], [7.07, 3.879, 9.942], [10.198, 7.905, 14.343], [10.462, 3.272, 13.528], [2.096, 7.242, 5.279], [6.136, 8.044, 7.801], [7.091, 1.838, 5.547], [0.086, 2.155, 12.374], [9.135, 4.276, 6.896], [0.604, 6.722, 5.767], [6.324, 7.329, 6.337], [3.176, 3.6, 8.531], [2.11, 2.302, 16.302], [7.604, 8.265, 14.25], [7.499, 2.345, 9.736], [7.843, 4.937, 8.914], [9.776, 2.42, 5.401], [7.563, 8.068, 10.126], [1.833, 6.256, 9.938], [1.421, 3.504, 6.566], [3.222, 7.095, 7.602], [5.379, 7.296, 15.568], [3.409, 7.758, 6.124], [8.639, 8.682, 7.731], [7.889, 5.048, 12.729], [4.869, 7.239, 5.615], [7.623, 6.465, 16.325], [10.0, 7.893, 5.502], [8.78, 8.806, 6.083], [9.492, 10.396, 14.501], [7.026, 10.352, 8.938], [7.419, 4.171, 11.493], [1.048, 7.625, 10.478], [8.038, 6.562, 12.227], [4.347, 1.646, 9.958], [5.224, 0.85, 6.955], [3.758, 9.966, 8.641], [10.012, 7.24, 10.701], [5.48, 4.052, 9.77], [0.204, 5.249, 5.146], [0.657, 6.54, 7.384], [3.419, 0.295, 10.018], [5.748, 2.313, 6.434], [9.325, 0.452, 10.069], [2.424, 6.612, 16.3], [6.315, 4.718, 18.1], [8.092, 2.81, 23.801], [9.133, 2.755, 19.718], [7.706, 6.325, 18.491], [5.035, 4.609, 19.683], [4.981, 8.214, 19.684], [9.37, 4.463, 13.247], [3.664, 8.181, 18.019], [2.842, 6.315, 23.795], [10.202, 8.04, 19.724], [10.534, 2.813, 23.744], [1.248, 1.06, 18.31], [8.094, 6.309, 23.796], [2.836, 9.814, 23.798], [10.488, 8.066, 21.787], [9.239, 8.062, 23.374], [1.119, 2.849, 20.135], [6.652, 9.81, 22.274], [3.672, 4.568, 17.985], [9.24, 1.059, 23.376], [3.942, 6.39, 19.847], [7.765, 4.557, 21.984], [6.497, 8.003, 18.468], [9.092, 9.814, 19.803], [3.986, 1.062, 23.374], [5.238, 1.06, 21.789], [7.767, 1.058, 21.988], [2.237, 9.702, 18.396], [5.239, 8.06, 21.787], [3.986, 8.063, 23.371], [3.988, 4.562, 23.375], [10.217, 1.039, 19.657], [6.351, 9.88, 20.113], [6.408, 2.901, 20.017], [1.403, 6.315, 22.268], [7.637, 9.796, 18.273], [6.449, 6.176, 20.179], [6.652, 6.309, 22.273], [7.766, 8.062, 21.986], [5.238, 4.561, 21.791], [10.49, 1.062, 21.788], [1.109, 9.753, 20.117], [10.535, 6.314, 23.741], [2.428, 2.856, 18.547], [3.853, 2.846, 19.979], [3.844, 10.037, 19.669], [2.516, 8.066, 21.98], [2.517, 1.065, 21.982], [1.507, 9.586, 16.435], [6.651, 2.808, 22.274], [7.642, 2.828, 18.239], [1.4, 9.815, 22.268], [7.296, 3.24, 16.323], [5.107, 1.155, 19.634], [10.53, 9.815, 23.743], [1.403, 2.814, 22.27], [2.841, 2.814, 23.8], [10.089, 2.789, 15.049], [9.142, 6.286, 19.944], [1.191, 6.19, 20.1], [7.048, 4.927, 14.1], [5.277, 9.81, 23.741], [9.239, 4.559, 23.371], [5.283, 2.81, 23.748], [5.285, 6.314, 23.747], [8.088, 9.811, 23.806], [2.517, 4.564, 21.984], [9.097, 7.981, 17.961], [10.285, 4.549, 19.623], [10.489, 4.56, 21.785], [2.533, 6.32, 18.414], [8.921, 4.604, 18.004], [3.964, 1.577, 17.807], [1.504, 3.81, 13.635], [9.135, 0.977, 17.74], [1.162, 7.932, 18.349], [3.626, 8.587, 15.586], [0.138, 0.859, 16.049], [3.362, 8.412, 13.562], [7.129, 9.25, 16.444], [2.04, 0.228, 13.038], [2.329, 2.27, 12.257], [1.479, 8.62, 11.688], [10.574, 5.54, 15.827], [0.104, 0.144, 11.579], [0.308, 7.571, 16.264], [5.705, 4.699, 15.895], [4.336, 3.082, 15.484], [8.771, 4.592, 15.579], [6.564, 1.056, 18.213], [1.864, 4.52, 15.701]]}, "notes_on_the_results": {"known_limit": "Where our DFT code holds a lanthanide's 4f shell in the core, it uses pslibrary's PAW files with an added f projector. That projector was set by agreement with VASP, so a repeat in VASP isn't wholly independent. "}, "run_times": ["melt and quench of 2 cells with the learned potential PET-MAD, 64 runs (164 atoms): 2,231 to 6,120 s each on 4 vCPUs (AMD EPYC, Intel Xeon).", "r²SCAN relaxation in our DFT code, 128 runs (164 atoms): 119 to 1,340 s each on 16 vCPUs (AMD EPYC, Intel Xeon).", "HSE06 single point in our DFT code, 4 runs (164 atoms): 562 to 1,025 s each on 16 vCPUs (AMD EPYC, Intel Xeon)."]}